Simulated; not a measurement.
{"material": "amorphous SiO₂/largely crystalline HfO₂ with an oxide layer of 50% Ba and 50% Sc", "family": "dipole layers between amorphous silica and largely crystalline hafnia", "design": {"dopant": "Sc", "codopant": "Ba", "share": 50}, "added_cations_1e14_per_cm2": {"Ba": 3.63, "Sc": 3.63}, "method": "Learned potentials made this structure. NEP89 quenched the two films, and PET-MAD relaxed them, and then, with every mass set to 25 u, melted the middle of the stack at 5000 K, held it at 3200 K for 4.5 ps, cooled it to 1400 K in 9 ps and then to 100 K, and relaxed it. r²SCAN at 500 eV (PAW, Γ point, dipole correction) then relaxed it for up to 12 steps, towards 0.12 eV/Å. Atoms tagged 0 stayed where the potentials put them, and those tagged 2 moved as one body. The undoped stacks' and crystalline oxides' values were calculated beforehand in the DFT code, with the same PAW files. A threshold shift is the vacuum step of a blank, which is the same stack with a layer of HfO₂, less this stack's.", "check_against_measurements": "This method missed its check: for six elements, differences between mean shifts were 0.32 V off, where 0.25 was allowed and predicting no change gives 0.44. That supports a large change's direction, and not its size. The other quantities are unchecked. No measured shift was compared for Ba. Measured with Sc alone, in other stacks: −0.05 V for a whole film of its oxide, with fixed charge taken out (Adachi et al., ECS Transactions 11(4), 157, 2007).", "limits": "There is no silicon channel, gate metal or fixed charge, and the layer was put at the interface by hand. The potentials have no explicit long-range electrostatics. PET-MAD's energies favour large dipoles more than r²SCAN's do, so it probably exaggerates differences between layers. The slab's free faces can set its gap. The melt's height is fixed by an assumed volume for each oxide, which the added thickness mostly repeats.", "note": "This is one small glass. Its step scatters from glass to glass by 0.6 to 1.2 V, depending on the layer, so only the mean of many is a prediction. A state's shares are as the DFT code divides it among the atoms, and another division would give other shares.", "zero_of_the_shifts": "The blank only adds HfO₂ to HfO₂, which should shift nothing, yet its vacuum step lies 0.26 ± 0.05 V from that of the stack with no layer, for an unknown cause. So the zero of these shifts is unsure by about that much, and those from the blank were mostly more negative than the measured ones.", "threshold_shift_of_all_cells_V": {"mean": -0.88, "standard_error": 0.081, "cells": 128, "mean_from_the_stack_with_no_layer": -0.615}, "r2SCAN": {"vacuum_step_hafnia_less_silica_eV": -1.175, "slab_gap_eV": 3.793, "highest_filled_state_shares": {"O": 0.89, "Si": 0.0, "Hf": 0.04, "Sc": 0.0, "Ba": 0.07}, "lowest_empty_state_shares": {"O": 0.39, "Si": 0.0, "Hf": 0.59, "Sc": 0.0, "Ba": 0.02}, "threshold_shift_V": 0.177, "largest_force_left_eV_per_angstrom": 0.058, "dopants": {"Ba": {"effective_coordination_number": 5.97, "oxygen_bond_angstrom": 2.746, "share_of_its_oxygens_on_Si": 0.32, "share_of_its_oxygens_on_Hf": 0.76}, "Sc": {"effective_coordination_number": 5.07, "oxygen_bond_angstrom": 2.062, "share_of_its_oxygens_on_Si": 0.47, "share_of_its_oxygens_on_Hf": 0.59}}, "Si_O_Si_bridges": 42, "oxygens_on_one_Si": 12, "O_O_bonds": 0}, "structure_from_the_learned_potentials": {"cell_angstrom": [10.5, 10.5, 29.0], "elements": "O O Si Si Si Si O Si O O O Si O O O O O O O O Si Si Si Si O O O O O O O Si O O O O O O Si O Si O O O Si Si Si Si O O Si Si Si O O O Si O O O O O O Si Si Si O O O O O O Hf O O O Hf O Hf O O Hf Hf O Hf O O O O Hf O Hf Hf O O O O O O O O O O O O O O O O Hf O O Hf Hf O Hf O O O O Hf Hf Hf O Hf Hf Hf Hf O O O O O O Hf O O O O Hf Hf O O Hf Sc O O O Sc O Sc O O Sc O O Ba O Ba O Ba Ba", "tags": "010000111110011101010010010000100010011011011011111011111011000100110000112111222221222122211122112221212111111212222112121212211211222112112121111111111111111111", "positions_angstrom": [[1.488, 1.186, 6.971], [3.625, 1.247, 10.218], [5.208, 3.607, 6.315], [2.001, 6.512, 8.536], [0.108, 1.765, 7.665], [2.524, 10.424, 6.745], [0.115, 3.639, 11.383], [8.237, 0.834, 12.371], [6.967, 1.772, 12.925], [3.552, 10.238, 12.514], [8.305, 2.516, 10.966], [10.142, 4.735, 7.965], [2.964, 9.984, 8.264], [9.462, 8.41, 10.53], [4.737, 9.507, 10.14], [8.039, 10.081, 13.479], [0.076, 7.246, 5.171], [8.198, 7.564, 12.701], [6.92, 10.474, 6.183], [5.883, 8.971, 12.726], [5.449, 0.636, 6.517], [6.545, 5.991, 6.456], [6.474, 2.061, 14.444], [3.738, 6.014, 6.18], [5.057, 3.62, 7.931], [6.836, 4.124, 9.891], [7.717, 6.801, 5.7], [5.443, 2.107, 5.838], [2.614, 6.814, 5.347], [1.752, 9.341, 5.813], [2.423, 6.922, 10.029], [5.653, 4.68, 8.994], [9.348, 0.839, 7.156], [1.266, 7.563, 7.539], [6.874, 8.215, 10.402], [9.539, 5.99, 7.144], [3.376, 6.123, 7.765], [4.572, 7.269, 11.473], [9.956, 4.824, 12.379], [9.103, 8.836, 6.286], [5.49, 8.54, 11.162], [10.456, 1.864, 9.302], [10.342, 3.314, 7.185], [9.588, 1.413, 13.014], [7.221, 3.79, 11.42], [9.23, 7.217, 6.1], [2.941, 1.041, 11.722], [7.306, 8.637, 13.503], [4.441, 5.169, 9.912], [9.285, 4.269, 9.259], [9.68, 2.991, 10.18], [4.172, 0.146, 9.142], [3.598, 6.134, 10.866], [8.332, 4.671, 12.28], [10.375, 6.314, 11.933], [0.081, 8.659, 13.094], [9.705, 7.829, 12.069], [7.96, 9.428, 8.38], [1.356, 0.994, 11.699], [8.026, 0.035, 10.943], [6.523, 4.466, 5.889], [3.907, 4.44, 5.752], [3.986, 0.092, 5.997], [8.117, 9.185, 10.006], [1.427, 7.761, 5.923], [8.323, 10.082, 6.954], [7.593, 1.879, 15.627], [3.016, 5.344, 12.12], [5.176, 6.732, 5.989], [1.083, 5.178, 8.576], [6.45, 5.825, 8.107], [5.37, 0.556, 8.136], [7.66, 9.73, 19.282], [5.353, 2.696, 17.288], [7.515, 4.152, 22.007], [5.797, 10.108, 20.116], [5.901, 7.979, 16.574], [0.224, 4.358, 17.533], [7.516, 7.933, 23.386], [0.52, 6.687, 21.804], [4.015, 4.158, 22.016], [5.766, 5.269, 22.29], [4.013, 7.936, 23.391], [7.462, 1.303, 18.638], [5.766, 0.025, 22.298], [0.515, 4.157, 22.016], [9.265, 1.387, 23.778], [9.646, 2.753, 19.787], [2.264, 1.392, 23.786], [4.015, 2.688, 23.41], [5.765, 1.389, 23.776], [0.447, 4.32, 19.455], [3.973, 9.944, 19.223], [7.454, 9.634, 17.294], [2.265, 9.084, 23.822], [2.265, 3.837, 23.829], [5.473, 0.826, 14.958], [4.094, 4.992, 18.222], [9.262, 3.833, 23.828], [0.518, 9.411, 22.006], [4.008, 1.439, 21.823], [5.938, 7.416, 18.641], [2.264, 6.642, 23.769], [4.407, 8.238, 15.198], [7.514, 1.435, 21.821], [9.398, 5.496, 20.198], [4.964, 9.833, 17.364], [5.496, 2.809, 19.963], [5.682, 3.451, 14.648], [7.443, 2.902, 19.814], [3.428, 1.103, 18.268], [4.003, 6.687, 21.805], [7.478, 6.284, 19.601], [0.517, 7.934, 23.39], [5.767, 9.08, 23.818], [2.265, 0.03, 22.303], [7.515, 9.407, 21.999], [3.173, 2.336, 12.741], [9.396, 10.429, 20.131], [4.013, 9.412, 22.006], [4.076, 9.998, 14.402], [0.515, 2.688, 23.41], [6.274, 0.939, 17.023], [9.266, 6.637, 23.758], [0.538, 1.195, 19.619], [9.265, 5.268, 22.29], [2.265, 5.274, 22.294], [4.075, 6.4, 19.581], [3.237, 8.113, 18.995], [5.768, 3.834, 23.828], [1.853, 2.818, 19.598], [2.106, 10.384, 20.178], [5.763, 6.64, 23.756], [0.517, 1.439, 21.823], [7.515, 2.686, 23.406], [0.564, 0.66, 17.716], [7.592, 4.503, 18.607], [9.264, 9.078, 23.816], [2.788, 3.285, 16.92], [1.377, 4.356, 15.757], [9.267, 0.024, 22.299], [5.992, 5.98, 16.285], [7.514, 6.681, 21.802], [3.864, 3.0, 18.823], [4.674, 4.437, 16.27], [0.104, 4.342, 13.778], [2.163, 5.538, 20.087], [7.202, 8.219, 15.038], [0.836, 2.327, 13.078], [0.814, 6.197, 15.67], [4.158, 4.0, 13.137], [2.434, 10.419, 15.303], [0.976, 2.327, 15.151], [2.078, 1.38, 16.627], [8.535, 7.941, 19.216], [3.229, 4.802, 14.84], [9.92, 10.281, 15.225], [5.821, 3.958, 12.132], [8.312, 4.716, 16.042], [5.756, 5.508, 20.311], [0.613, 8.01, 19.602], [2.094, 7.189, 13.856]]}, "structure_after_r2SCAN": {"cell_angstrom": [10.5, 10.5, 29.0], "elements": "O O Si Si Si Si O Si O O O Si O O O O O O O O Si Si Si Si O O O O O O O Si O O O O O O Si O Si O O O Si Si Si Si O O Si Si Si O O O Si O O O O O O Si Si Si O O O O O O Hf O O O Hf O Hf O O Hf Hf O Hf O O O O Hf O Hf Hf O O O O O O O O O O O O O O O O Hf O O Hf Hf O Hf O O O O Hf Hf Hf O Hf Hf Hf Hf O O O O O O Hf O O O O Hf Hf O O Hf Sc O O O Sc O Sc O O Sc O O Ba O Ba O Ba Ba", "tags": "010000111110011101010010010000100010011011011011111011111011000100110000112111222221222122211122112221212111111212222112121212211211222112112121111111111111111111", "positions_angstrom": [[1.488, 1.186, 6.971], [3.584, 1.207, 10.218], [5.208, 3.607, 6.315], [2.001, 6.512, 8.536], [0.108, 1.765, 7.665], [2.524, 10.424, 6.745], [0.029, 3.454, 11.416], [8.173, 0.511, 12.424], [6.851, 1.394, 12.856], [3.519, 10.07, 12.398], [8.213, 2.442, 10.819], [10.142, 4.735, 7.965], [2.964, 9.984, 8.264], [9.443, 8.212, 10.446], [4.762, 9.479, 10.095], [8.027, 9.756, 13.495], [0.076, 7.246, 5.171], [8.135, 7.322, 12.544], [6.92, 10.474, 6.183], [5.867, 8.818, 12.66], [5.449, 0.636, 6.517], [6.545, 5.991, 6.456], [6.342, 1.699, 14.356], [3.738, 6.014, 6.18], [5.057, 3.62, 7.931], [6.863, 4.28, 9.933], [7.717, 6.801, 5.7], [5.443, 2.107, 5.838], [2.614, 6.814, 5.347], [1.752, 9.341, 5.813], [2.394, 6.884, 10.043], [5.653, 4.68, 8.994], [9.348, 0.839, 7.156], [1.266, 7.563, 7.539], [6.843, 8.093, 10.306], [9.539, 5.99, 7.144], [3.376, 6.123, 7.765], [4.554, 7.186, 11.405], [9.88, 4.626, 12.416], [9.103, 8.836, 6.286], [5.472, 8.447, 11.078], [10.456, 1.831, 9.29], [10.342, 3.314, 7.185], [9.473, 1.216, 13.013], [7.184, 3.66, 11.376], [9.23, 7.217, 6.1], [2.859, 0.878, 11.673], [7.255, 8.333, 13.425], [4.391, 5.091, 9.884], [9.306, 4.256, 9.266], [9.616, 2.923, 10.141], [4.172, 0.146, 9.142], [3.561, 6.053, 10.849], [8.255, 4.44, 12.389], [10.306, 6.079, 11.872], [0.019, 8.402, 13.036], [9.66, 7.6, 11.974], [7.96, 9.428, 8.38], [1.275, 0.76, 11.639], [8.038, -0.145, 10.944], [6.523, 4.466, 5.889], [3.907, 4.44, 5.752], [3.986, 0.092, 5.997], [8.114, 9.044, 9.961], [1.427, 7.761, 5.923], [8.323, 10.082, 6.954], [7.462, 1.498, 15.536], [3.006, 5.231, 12.093], [5.176, 6.732, 5.989], [1.083, 5.178, 8.576], [6.45, 5.825, 8.107], [5.37, 0.556, 8.136], [7.552, 9.26, 19.126], [5.254, 2.287, 17.19], [7.415, 3.672, 21.82], [5.684, 9.648, 19.939], [5.802, 7.572, 16.42], [0.068, 3.885, 17.398], [7.416, 7.452, 23.199], [0.42, 6.206, 21.617], [3.915, 3.677, 21.829], [5.666, 4.788, 22.103], [3.914, 7.455, 23.205], [7.375, 0.839, 18.506], [5.666, -0.456, 22.112], [0.416, 3.676, 21.829], [9.165, 0.906, 23.592], [9.548, 2.282, 19.645], [2.164, 0.911, 23.599], [3.915, 2.207, 23.223], [5.666, 0.908, 23.589], [0.345, 3.855, 19.311], [3.862, 9.493, 19.05], [7.319, 9.196, 17.144], [2.166, 8.604, 23.636], [2.165, 3.356, 23.642], [5.326, 0.488, 14.869], [4.024, 4.555, 18.113], [9.162, 3.352, 23.641], [0.418, 8.93, 21.819], [3.908, 0.958, 21.636], [5.806, 6.995, 18.516], [2.164, 6.161, 23.582], [4.347, 7.842, 15.011], [7.414, 0.954, 21.634], [9.286, 5.027, 20.021], [4.835, 9.402, 17.195], [5.423, 2.352, 19.856], [5.591, 3.106, 14.552], [7.365, 2.445, 19.671], [3.37, 0.694, 18.131], [3.903, 6.206, 21.619], [7.374, 5.815, 19.412], [0.417, 7.454, 23.204], [5.668, 8.6, 23.631], [2.166, -0.45, 22.117], [7.416, 8.926, 21.813], [3.023, 2.169, 12.698], [9.31, 9.938, 19.941], [3.914, 8.931, 21.819], [4.02, 9.627, 14.246], [0.415, 2.207, 23.224], [6.149, 0.524, 16.918], [9.167, 6.156, 23.571], [0.435, 0.731, 19.449], [9.165, 4.787, 22.103], [2.165, 4.794, 22.108], [3.991, 5.987, 19.422], [3.118, 7.673, 18.808], [5.668, 3.353, 23.642], [1.742, 2.349, 19.442], [1.999, 9.92, 19.99], [5.664, 6.159, 23.57], [0.417, 0.958, 21.636], [7.415, 2.205, 23.22], [0.515, 0.249, 17.538], [7.49, 4.03, 18.442], [9.164, 8.597, 23.629], [2.706, 2.909, 16.828], [1.321, 4.035, 15.732], [9.167, -0.456, 22.112], [5.913, 5.576, 16.176], [7.414, 6.2, 21.615], [3.783, 2.58, 18.749], [4.583, 4.035, 16.189], [0.048, 4.191, 13.822], [2.067, 5.062, 19.914], [7.118, 7.794, 14.907], [0.754, 2.084, 13.019], [0.944, 5.922, 15.873], [4.094, 3.791, 13.049], [2.38, 10.033, 15.156], [0.912, 1.996, 15.052], [2.047, 1.01, 16.485], [8.427, 7.47, 18.998], [3.158, 4.464, 14.767], [9.911, 9.984, 15.186], [5.758, 3.6, 12.039], [8.16, 4.199, 15.886], [5.663, 5.048, 20.132], [0.512, 7.52, 19.37], [1.982, 6.892, 13.917]]}, "run_times": ["melt and quench of 2 cells with the learned potential PET-MAD, 64 runs (162 atoms): 1,989 to 7,762 s each on 4 vCPUs (AMD EPYC, Intel Xeon).", "r²SCAN relaxation, 128 runs (162 atoms): 109 to 644 s each on 16 vCPUs (AMD EPYC, Intel Xeon).", "HSE06 single point, 4 runs (162 atoms): 524 to 730 s each on 16 vCPUs (AMD EPYC)."]}